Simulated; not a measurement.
{"material": "Hf0.5Zr0.5O2 with Mg on 3.12% of the cation sites and compensating vacancies on 1.56% of the O sites, as a (111) film at 0% biaxial strain", "series": ["Hf0.5Zr0.5O2 with 1 X on cation sites and 1 anion vacancy, in a cell of 32 formula units, as a (111) film at 0% strain: the element X changes", "Fluorite oxides with 1 Mg on cation sites and 1 anion vacancy, in a cell of 32 formula units, as a (111) film at 0% strain: the host changes", "Hf0.5Zr0.5O2 with n Mg on cation sites and n anion vacancies, in a cell of 32 formula units, as a (111) film at 0% strain: the number n changes", "Hf0.5Zr0.5O2 with 1 Mg on cation sites and 1 anion vacancy, in a cell of 32 formula units, as a (111) film: the strain changes"], "method": "Plane-wave PAW DFT in our DFT code, with static nuclei, in a neutral periodic cell of 32 formula units, Zr16Hf15MgO63. Structures were searched with the learned potential PET-MAD, which also proposed the steps, and relaxed on r²SCAN+rVV10's forces at the k-point (¼, ¼, ¼). Values in r²SCAN, PBEsol and LDA are each relaxed again in that functional, on its own lattice, and HSE06's are single points on the r²SCAN+rVV10 structures. Energies, gaps and charges are taken on four k-points that include Γ, after a search for lower electronic states, which also tries spin in the main method, and in the others if the gap is narrow. A gap is between the last filled and the first empty level there, a defect's included. The smooth cutoff is centred at 570 eV, or 510 eV in HSE06. The film is a bulk cell with no surfaces, whose plane is held at this strain from the same composition's stress-free polar phase (positive is tensile). It can stretch and shear out of that plane. The polar phase's long axis is a, its polar and spacer layers alternate along b, and its polar axis is c. Space groups are those of the pure oxides. Each phase was tested for a plateau by relaxing its atoms further, towards 0.001 eV/Å, and then its cell if they moved, and any fall of over 0.5 meV per formula unit was kept. The cations are in one fixed quasi-random arrangement. Coordinations are Hoppe's effective ones, with their weighted bond lengths. PET-MAD tried each compensating vacancy or guest anion on each site in turn, separately in each stress-free phase. The search for the tetragonal phase leans against forms in which Hf and Zr lose their eighth bond, and of two searches for a sevenfold phase, one that keeps it whole is preferred to one that half collapses. Each rival phase is clamped to the same plane, in the lowest of the orientations that fit it best. The polar phase has the film's named orientation, and is listed again in its own lowest one, which is the fair match for its rivals. Lattices are in the first one's axes. The orientations that are tried follow the pure phase's shape and symmetry, so with dopants or vacancies an untried one can lie lower. The other methods keep the main one's orientations, which needn't be their lowest, as the functionals differ in how far they favour a denser one. A phase that wasn't found may last in an orientation that fits less well. Two cells' levels are lined up by the mean electrostatic potential at their O atoms. There is no vibrational, surface or interface energy.", "known_errors": ["The checks against measurements give mean differences, for r²SCAN+rVV10 unless another method is named. Our marks were set beforehand. A value's is in brackets, and changes between compositions or stresses have to be within 50% of their size, with 80% going the right way.", "The polar phase's lattice constants, against measured ones of HfO2 with Ce, Y or Zr and of ZrO2: 0.6% off on 16 values (mark 1%). This met our marks.", "The HSE06 gap, against a film of Hf0.5Zr0.5O2: 6% too high on 1 value (mark 10%). This met our marks.", "The tetragonal phase's energy over the monoclinic's at 0 K, against the heats of that change in hot HfO2 and ZrO2: 28% too high on 2 values (mark 30%); the change is 98% off. This missed our marks.", "Whether the dopants with which one lab found a high remanent polarisation (Y, La, Sr, Ba, Nd, Sm and Er) favour polar over monoclinic HfO2, at 6.25%, more than those with a low one (Al, Ga, In, Mg, Co and Ni): 42 of 42 pairs go the right way. This met our marks. The order within either group wasn't tested.", "Which way HfO2's phases move with more Y, Sr, Ba, Mg or Ce, against experiment: 5 of 6 go the right way. This met our marks. The wrong one is Mg's.", "Other dopants weren't checked, nor the effects of vacancies or strain.", "VASP's r²SCAN+rVV10 differs by 6% on 23 energies (of 36 meV per formula unit on average).", "In undoped crystals, on 33 energies (of 47 meV per formula unit on average), the differences from the RPA are 6% for r²SCAN+rVV10, 33% for r²SCAN, 13% for PBEsol, 35% for LDA and 50% for HSE06.", "A doped cell's stress-free phases are searched twice, the second time harder. So a lower form may remain.", "Another quasi-random arrangement of the dopants changed 84 energies between phases by 24% on average, and 28 meV per formula unit at most."], "doubts": ["Some of these results are doubtful; see the notes after them."], "energy_over_the_polar_phase_meV_per_formula_unit": {"monoclinic (P2₁/c)": {"r²SCAN+rVV10": 46.7, "r²SCAN": 28.6, "PBEsol": 37.3, "LDA": 57.9, "HSE06": 15.8, "methods_agree_on_the_sign": "yes"}, "antipolar orthorhombic (Pbca)": {"r²SCAN+rVV10": -12.2, "r²SCAN": -8.6, "PBEsol": -9.7, "LDA": -11.6, "HSE06": -6.6, "methods_agree_on_the_sign": "yes"}, "tetragonal (P4₂/nmc)": {"r²SCAN+rVV10": 38.2, "r²SCAN": 41.2, "PBEsol": 35.9, "LDA": 24.3, "HSE06": 39.8, "methods_agree_on_the_sign": "yes"}, "best-oriented polar": {"r²SCAN+rVV10": 0.0, "r²SCAN": 0.0, "PBEsol": 0.0, "LDA": 0.0, "HSE06": 0.0, "methods_agree_on_the_sign": "too close to tell"}}, "lowest_of_these": {"r²SCAN+rVV10": "antipolar", "r²SCAN": "antipolar", "PBEsol": "antipolar", "LDA": "antipolar", "HSE06": "antipolar"}, "changes": {"from": "Hf0.5Zr0.5O2 with Mg on 3.12% of the cation sites and compensating vacancies on 1.56% of the O sites, stress-free", "the monoclinic (P2₁/c) phase's energy over that of the polar phase in the film's named orientation, in meV per formula unit": {"r²SCAN+rVV10": 84.8, "r²SCAN": 82.8, "PBEsol": 91.9, "LDA": 100.2, "HSE06": 81.2, "methods_agree_on_the_sign": "yes"}, "the antipolar orthorhombic (Pbca) phase's energy over that of the polar phase in the film's named orientation, in meV per formula unit": {"r²SCAN+rVV10": 1.2, "r²SCAN": 1.4, "PBEsol": 1.1, "LDA": 0.9, "HSE06": 0.8, "methods_agree_on_the_sign": "too close to tell"}, "the tetragonal (P4₂/nmc) phase's energy over that of the polar phase in the film's named orientation, in meV per formula unit": {"r²SCAN+rVV10": 0.6, "r²SCAN": 0.0, "PBEsol": 0.5, "LDA": 1.7, "HSE06": 0.5, "methods_agree_on_the_sign": "too close to tell"}, "the polar phase's gap, in eV": {"r²SCAN+rVV10": 0.0, "r²SCAN": 0.0, "PBEsol": 0.0, "LDA": 0.0, "HSE06": 0.0, "methods_agree_on_the_sign": "too close to tell"}, "the polar phase's last filled and first empty levels, in eV": {"HSE06": [0.0, 0.0]}}, "phases": {"polar orthorhombic (Pca2₁)": {"search": "PET-MAD relaxed 17 starts, of which 17 kept this phase, and r²SCAN+rVV10 refined 1.", "r²SCAN+rVV10": {"a_b_c_A": [5.242, 5.046, 5.072], "volume_per_cation_site_A3": 33.54, "by_element": {"Mg": {"coordination": 5.5, "bond_A": 2.105, "bader_charge_e": 1.77}, "Hf": {"coordination": 6.7, "bond_A": 2.129, "bader_charge_e": 2.73}, "Zr": {"coordination": 6.7, "bond_A": 2.143, "bader_charge_e": 2.69}, "O": {"coordination": 3.4, "bond_A": 2.135, "bader_charge_e": -1.36}}, "mean_anion_shifts_from_fluorite_A": {"tetragonal_along_a": 0.343, "polar_along_c": 0.272, "antipolar_along_c": 0.27}, "mean_stress_in_the_plane_GPa": 0.4, "rms_shift_from_the_pure_phase_A": 0.08}, "r²SCAN": {"a_b_c_A": [5.259, 5.057, 5.087]}, "PBEsol": {"a_b_c_A": [5.235, 5.041, 5.065]}, "LDA": {"a_b_c_A": [5.189, 5.004, 5.023]}, "gap_eV": {"r²SCAN+rVV10": 4.1, "r²SCAN": 4.17, "PBEsol": 3.67, "LDA": 3.65, "HSE06": 5.25}, "lowest_sites_found": [{"what": "anion vacancy", "bonded_sites": ["Hf", "Mg", "Zr"], "nearest_dopant_A": 2.0}]}, "monoclinic (P2₁/c)": {"search": "PET-MAD relaxed 18 starts, of which 18 kept this phase, and r²SCAN+rVV10 refined 2.", "r²SCAN+rVV10": {"a_b_c_A": [5.069, 5.174, 5.383], "angles_deg": [85.2, 88.5, 90.4], "volume_per_cation_site_A3": 35.16, "by_element": {"Mg": {"coordination": 5.2, "bond_A": 2.107, "bader_charge_e": 1.77}, "Hf": {"coordination": 6.2, "bond_A": 2.115, "bader_charge_e": 2.73}, "Zr": {"coordination": 6.2, "bond_A": 2.127, "bader_charge_e": 2.69}, "O": {"coordination": 3.2, "bond_A": 2.124, "bader_charge_e": -1.36}}, "mean_stress_in_the_plane_GPa": 3.3}, "r²SCAN": {"a_b_c_A": [5.082, 5.188, 5.408], "angles_deg": [85.1, 88.4, 90.4]}, "PBEsol": {"a_b_c_A": [5.067, 5.17, 5.382], "angles_deg": [85.2, 88.4, 90.3]}, "LDA": {"a_b_c_A": [5.024, 5.128, 5.319], "angles_deg": [85.4, 88.5, 90.4]}, "gap_eV": {"r²SCAN+rVV10": 4.35, "r²SCAN": 4.41, "PBEsol": 3.93, "LDA": 3.92, "HSE06": 5.49}, "last_filled_and_first_empty_levels'_shifts_from_the_polar_phase_eV": {"HSE06": [-0.11, 0.13]}, "lowest_sites_found": [{"what": "anion vacancy", "bonded_sites": ["Hf", "Mg", "Zr"], "nearest_dopant_A": 2.1}]}, "antipolar orthorhombic (Pbca)": {"search": "PET-MAD relaxed 22 starts, of which 22 kept this phase, and r²SCAN+rVV10 refined 3.", "r²SCAN+rVV10": {"a_b_c_A": [5.244, 5.024, 5.076], "angles_deg": [90.2, 90.0, 90.1], "volume_per_cation_site_A3": 33.43, "by_element": {"Mg": {"coordination": 5.9, "bond_A": 2.133, "bader_charge_e": 1.77}, "Hf": {"coordination": 6.7, "bond_A": 2.13, "bader_charge_e": 2.73}, "Zr": {"coordination": 6.8, "bond_A": 2.151, "bader_charge_e": 2.69}, "O": {"coordination": 3.4, "bond_A": 2.139, "bader_charge_e": -1.36}}, "mean_stress_in_the_plane_GPa": 1.5}, "r²SCAN": {"a_b_c_A": [5.257, 5.037, 5.09], "angles_deg": [90.1, 90.0, 90.1]}, "PBEsol": {"a_b_c_A": [5.238, 5.018, 5.068], "angles_deg": [90.2, 90.0, 90.1]}, "LDA": {"a_b_c_A": [5.195, 4.98, 5.026], "angles_deg": [90.2, 89.9, 90.1]}, "gap_eV": {"r²SCAN+rVV10": 4.27, "r²SCAN": 4.32, "PBEsol": 3.8, "LDA": 3.78, "HSE06": 5.42}, "last_filled_and_first_empty_levels'_shifts_from_the_polar_phase_eV": {"HSE06": [-0.11, 0.06]}, "lowest_sites_found": [{"what": "anion vacancy", "bonded_sites": ["Hf", "Hf", "Mg"], "nearest_dopant_A": 2.0}]}, "tetragonal (P4₂/nmc)": {"search": "PET-MAD relaxed 19 starts, of which 18 kept this phase, and r²SCAN+rVV10 refined 2.", "r²SCAN+rVV10": {"a_b_c_A": [5.181, 5.065, 5.062], "angles_deg": [89.8, 90.8, 90.4], "volume_per_cation_site_A3": 33.2, "by_element": {"Mg": {"coordination": 4.8, "bond_A": 2.08, "bader_charge_e": 1.77}, "Hf": {"coordination": 6.6, "bond_A": 2.135, "bader_charge_e": 2.73}, "Zr": {"coordination": 6.6, "bond_A": 2.153, "bader_charge_e": 2.69}, "O": {"coordination": 3.3, "bond_A": 2.143, "bader_charge_e": -1.36}}, "mean_stress_in_the_plane_GPa": 0.0, "rms_shift_from_the_pure_phase_A": 0.12, "share_of_Hf_and_Zr_with_eight_bonds_of_those_that_vacancies_allow": 1.0}, "r²SCAN": {"a_b_c_A": [5.206, 5.084, 5.079], "angles_deg": [89.7, 90.7, 90.2]}, "PBEsol": {"a_b_c_A": [5.168, 5.059, 5.055], "angles_deg": [89.9, 90.9, 90.5]}, "LDA": {"a_b_c_A": [5.109, 5.017, 5.017], "angles_deg": [89.9, 91.0, 90.7]}, "gap_eV": {"r²SCAN+rVV10": 4.63, "r²SCAN": 4.63, "PBEsol": 4.14, "LDA": 4.08, "HSE06": 5.77}, "last_filled_and_first_empty_levels'_shifts_from_the_polar_phase_eV": {"HSE06": [-0.11, 0.41]}, "lowest_sites_found": [{"what": "anion vacancy", "bonded_sites": ["Hf", "Hf", "Mg", "Zr"], "nearest_dopant_A": 2.1}]}, "non-polar orthorhombic (Pbcn)": {"search": "PET-MAD relaxed 3 starts, of which 0 kept this phase, and r²SCAN+rVV10 refined 1.", "not_found": "In r²SCAN+rVV10 it relaxed to a structure nearer to the polar phase. It ended 0.09 Å rms from the pure polar phase, with 0 atoms over 0.7 Å from its sites, and 6% of the way to the antipolar phase. That end lies at +18.5 meV per formula unit from the polar phase."}, "best-oriented polar": {"search": "PET-MAD relaxed 22 starts, of which 22 kept this phase, and r²SCAN+rVV10 refined 3.", "r²SCAN+rVV10": {"a_b_c_A": [5.242, 5.046, 5.072], "volume_per_cation_site_A3": 33.54, "by_element": {"Mg": {"coordination": 5.5, "bond_A": 2.105, "bader_charge_e": 1.77}, "Hf": {"coordination": 6.7, "bond_A": 2.129, "bader_charge_e": 2.73}, "Zr": {"coordination": 6.7, "bond_A": 2.143, "bader_charge_e": 2.69}, "O": {"coordination": 3.4, "bond_A": 2.135, "bader_charge_e": -1.36}}, "mean_stress_in_the_plane_GPa": 0.4}, "r²SCAN": {"a_b_c_A": [5.259, 5.057, 5.087]}, "PBEsol": {"a_b_c_A": [5.235, 5.041, 5.065]}, "LDA": {"a_b_c_A": [5.189, 5.004, 5.023]}, "gap_eV": {"r²SCAN+rVV10": 4.1, "r²SCAN": 4.17, "PBEsol": 3.67, "LDA": 3.65, "HSE06": 5.25}, "last_filled_and_first_empty_levels'_shifts_from_the_polar_phase_eV": {"HSE06": [0.0, 0.0]}}}, "r²SCAN+rVV10_structure_of_the_polar_phase": {"cell_A": [[10.485, 0.015, -0.006], [0.002, 10.091, -0.006], [0.002, 0.015, 10.144]], "fractional_positions": {"Mg": "0.0297 0.0292 0.0144", "Hf": "0.0167 0.0091 0.4970; 0.9849 0.2384 0.7501; 0.0172 0.5047 0.4967; 0.9852 0.7438 0.2510; 0.2665 0.2399 0.4999; 0.2674 0.7423 0.4993; 0.4835 0.2411 0.2506; 0.4842 0.2393 0.7484; 0.5107 0.5050 0.0021; 0.5164 0.5076 0.5019; 0.4816 0.7407 0.2511; 0.7376 0.0109 0.7482; 0.7693 0.2381 0.9979; 0.7671 0.2403 0.4994; 0.7477 0.7364 0.0116", "Zr": "0.9858 0.2399 0.2470; 0.0136 0.5118 0.0010; 0.9902 0.7355 0.7338; 0.2322 0.0082 0.2494; 0.2282 0.0091 0.7537; 0.2648 0.2415 0.9981; 0.2344 0.5094 0.2483; 0.2349 0.5056 0.7507; 0.2611 0.7470 0.9977; 0.5170 0.0100 0.9990; 0.5166 0.0097 0.4987; 0.4832 0.7423 0.7495; 0.7388 0.0114 0.2447; 0.7349 0.5035 0.2534; 0.7346 0.5060 0.7548; 0.7640 0.7422 0.5005", "O": "0.1378 0.1501 0.1294; 0.1172 0.1457 0.3775; 0.1322 0.1434 0.6242; 0.1215 0.1553 0.8737; 0.0646 0.4138 0.1800; 0.1833 0.4087 0.4300; 0.0663 0.4089 0.6784; 0.1844 0.4158 0.9346; 0.1308 0.6488 0.1243; 0.1168 0.6450 0.3751; 0.1349 0.6422 0.6212; 0.1107 0.6455 0.8721; 0.0674 0.9108 0.1891; 0.1850 0.9109 0.4337; 0.0640 0.9096 0.6756; 0.1631 0.9049 0.9253; 0.3868 0.1062 0.1244; 0.3672 0.1074 0.3748; 0.3838 0.1063 0.6245; 0.3680 0.1042 0.8744; 0.3184 0.3415 0.1808; 0.4336 0.3403 0.4316; 0.3169 0.3386 0.6798; 0.4338 0.3401 0.9261; 0.3823 0.6064 0.1255; 0.3666 0.6062 0.3759; 0.3843 0.6056 0.6246; 0.3626 0.6079 0.8761; 0.3189 0.8413 0.1783; 0.4336 0.8406 0.4288; 0.3145 0.8395 0.6802; 0.4311 0.8438 0.9286; 0.6344 0.1454 0.1235; 0.6185 0.1456 0.3734; 0.6340 0.1457 0.6243; 0.6181 0.1444 0.8738; 0.5650 0.4084 0.1811; 0.6825 0.4091 0.4328; 0.5670 0.4102 0.6828; 0.6845 0.4133 0.9349; 0.6276 0.6403 0.1310; 0.6143 0.6443 0.3784; 0.6355 0.6426 0.6294; 0.6093 0.6426 0.8811; 0.5723 0.9038 0.1744; 0.6849 0.9100 0.4268; 0.5689 0.9100 0.6795; 0.6952 0.9083 0.9276; 0.8843 0.1097 0.1218; 0.8682 0.1052 0.3739; 0.8839 0.1056 0.6218; 0.8668 0.1081 0.8705; 0.8168 0.3403 0.1771; 0.9309 0.3407 0.4283; 0.8152 0.3395 0.6788; 0.9287 0.3502 0.9218; 0.8788 0.6069 0.1254; 0.8664 0.6064 0.3762; 0.8853 0.6008 0.6248; 0.8655 0.6417 0.8784; 0.8224 0.8426 0.1695; 0.9337 0.8391 0.4309; 0.8209 0.8414 0.6823"}}, "notes_on_the_results": {"doubts": ["The cell that is listed as the monoclinic phase is strongly distorted, and lies 35% of the way to the tetragonal phase."]}, "run_times": ["one phase's search with PET-MAD, and its r²SCAN+rVV10 relaxations in our DFT code, 10 runs (95 atoms): 523 to 2,620 s each on 4 vCPUs (AMD EPYC).", "tighter r²SCAN+rVV10 relaxations of the phases in our DFT code, 6 runs (95 atoms): 57 to 624 s each on 8 vCPUs (AMD EPYC, Intel Xeon).", "one phase's r²SCAN+rVV10 relaxations in our DFT code as a clamped film, with starts and steps from PET-MAD, 6 runs (95 atoms): 176 to 774 s each on 8 vCPUs (Intel Xeon).", "r²SCAN+rVV10 single points in our DFT code, with a search for lower electronic states and Bader charges (95 atoms): 6,173 s on 8 vCPUs (Intel Xeon).", "the phases, bands and saddle relaxed again in r²SCAN, in our DFT code, with steps from PET-MAD (95 atoms): 5,588 s on 8 vCPUs (Intel Xeon).", "tighter r²SCAN relaxations of the phases in our DFT code (95 atoms): 413 s on 8 vCPUs (Intel Xeon).", "r²SCAN single points in our DFT code, with a search for lower electronic states (95 atoms): 1,392 s on 8 vCPUs (Intel Xeon).", "the phases, bands and saddle relaxed again in PBEsol, in our DFT code, with steps from PET-MAD (95 atoms): 4,068 s on 8 vCPUs (Intel Xeon).", "tighter PBEsol relaxations of the phases in our DFT code (95 atoms): 268 s on 8 vCPUs (Intel Xeon).", "PBEsol single points in our DFT code, with a search for lower electronic states (95 atoms): 279 s on 8 vCPUs (Intel Xeon).", "the phases, bands and saddle relaxed again in LDA, in our DFT code, with steps from PET-MAD (95 atoms): 4,154 s on 8 vCPUs (Intel Xeon).", "tighter LDA relaxations of the phases in our DFT code (95 atoms): 255 s on 8 vCPUs (AMD EPYC).", "LDA single points in our DFT code, with a search for lower electronic states (95 atoms): 209 s on 8 vCPUs (Intel Xeon).", "HSE06 single points in our DFT code, with a search for lower electronic states (95 atoms): 3,698 s on 16 vCPUs (AMD EPYC)."]}